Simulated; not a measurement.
{"formula": "SrGa2S4", "space_group": "Fddd", "property": "relaxed structure and ground state", "method": {"name": "PBE0", "program": "dft", "in_general": "The crystal is relaxed with density functional theory in a plane-wave PAW code, using PBE0, a hybrid functional with a quarter of exact exchange, with spin. DFT starts from a learned potential's guess (PET-MAD or PET-OMat) where that lies near the starting structure, and from the starting structure too where the guess goes far. A few collinear magnetic orders are tried wherever a moment survives, and the relaxation keeps the starting symmetry unless such an order lowers it. All this is at 0 K, for perfectly ordered crystals, without zero-point energy, spin–orbit coupling, a Hubbard U or long-range dispersion forces. Here r²SCAN relaxes each crystal first and searches its magnetic orders. PBE0 then relaxes it again on a coarser k-mesh, and its energy is corrected to the usual mesh by the change that r²SCAN shows between the two. In HSE06, where we tested it, that leaves an error of about 2 meV per atom in an insulator, and up to 20 in a metal. Where both functionals give a crystal no moments and a gap of over 0.15 eV, and r²SCAN shows that the coarser mesh displaces its structure, that is corrected in the same way."}, "structure": {"origin_choice": 2, "cell": {"a": 12.252, "b": 20.603, "c": 21.109}, "sites": [["Sr", "8a", 0.125, 0.125, 0.125], ["Sr", "8b", 0.125, 0.125, 0.625], ["Sr", "16g", 0.125, 0.125, 0.3733], ["Ga", "32h", 0.0861, 0.3035, 0.2498], ["Ga", "32h", 0.1234, 0.2631, 0.7505], ["S", "32h", 0.0011, 0, 0.9186], ["S", "32h", 0.0012, 0.2503, 0.6689], ["S", "32h", 0.0062, 0.3455, 0.499], ["S", "32h", 0.0154, 0.077, 0.751]], "relaxed_in": "PBE0", "starting_structure": "a calculated one from the Materials Project", "before_relaxation": {"space_group": "Fddd", "origin_choice": 2, "cell": {"a": 12.242, "b": 20.575, "c": 20.993}, "sites": [["Sr", "8a", 0.125, 0.125, 0.125], ["Sr", "8b", 0.125, 0.125, 0.625], ["Sr", "16g", 0.125, 0.125, 0.3733], ["Ga", "32h", 0.0857, 0.3034, 0.2499], ["Ga", "32h", 0.1235, 0.2628, 0.7504], ["S", "32h", 0.001, 0, 0.9179], ["S", "32h", 0.0011, 0.2503, 0.6683], ["S", "32h", 0.0061, 0.3452, 0.499], ["S", "32h", 0.0149, 0.0772, 0.751]]}}, "values": {"volume_Å3_per_atom": 23.79, "density_g_per_cm3": 3.54, "formation_energy_eV_per_atom": -1.342, "band_gap_eV": 4.71, "least_direct_gap_eV": 4.73, "magnetic_order": "none"}, "notes_on_the_results": {"notes": ["Relaxed SrGa₂S₄: space group Fddd, 56 atoms in the primitive cell, 23.79 Å³ per atom, 3.54 g/cm³", "Neighbours: Sr1, Sr2 and Sr3 have 8 S at 3.12 to 3.15 Å. Ga1 and Ga2 have 4 S at 2.25 to 2.30 Å [GaS₄, with angles of 96 to 124°]. S1 and S2 have 2 Ga at 2.29 to 2.30 Å (83 to 84° apart) and 2 Sr at 3.12 to 3.15 Å. S3 and S4 have 2 Ga at 2.25 to 2.30 Å (114° apart) and 2 Sr at 3.13 to 3.14 Å. The shortest Ga–Ga distance is 3.05 Å and Sr–Ga 3.89 Å.", "Formation energy: −1.342 eV per atom, from fcc Sr (space group Fm-3m), α-Ga (space group Cmce) and orthorhombic S₈ (space group Fddd).", "Magnetism: no moments.", "r²SCAN had relaxed the crystal to 23.71 Å³ per atom.", "Band gap (PBE0): 4.71 eV, indirect, from a point near k = (0, 0.78, 0) to a point near k = (0, 0.33, 0). At their nearest, the two edges' k-points lie 0.13 Å⁻¹ apart. The least direct gap is 4.73 eV, at a point near k = (0, 0.33, 0). On this structure r²SCAN's gap is 3.28 eV, from a point near k = (0, 0.78, 0) to Γ, and its least direct gap is 3.30 eV. Here k is in the reciprocal axes of the conventional cell."]}, "run_times": {"this_calculation": ["The learned potential PET-MAD, first guess at the structure, which DFT may not use (56 atoms): 9 s on 4 vCPUs (AMD EPYC).", "r²SCAN single point, 3 runs (56 atoms): from 21 s to 47 s (both of those: 32 k-points) on 16 vCPUs, summing to 92 s.", "r²SCAN single point (56 atoms, 4 k-points): 22 s on 4 vCPUs (AMD EPYC).", "r²SCAN relaxation (56 atoms, 2×2×2 k-mesh, 4 steps): 13 s on 16 vCPUs (AMD EPYC).", "PBE0 relaxation (56 atoms, 4 k-points, 4 steps): 1.9 min on 32 vCPUs (Intel Xeon).", "r²SCAN single point with band energies, 3 runs (56 atoms, 2×2×2 k-mesh): from 22 s (bands at 15 k-points) to 37 s (bands at 35 k-points) on 16 vCPUs (AMD EPYC), summing to 88 s.", "PBE0 single point with band energies (56 atoms, 4 k-points, bands at 2 k-points): 75 s on 32 vCPUs (AMD EPYC).", "Together these used 2.6 vCPU-hours."]}}